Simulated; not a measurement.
{"formula": "Ca2LaTaO6", "space_group": "C2/m", "property": "effective masses", "method": {"name": "r²SCAN without spin–orbit coupling or phonons, as the bare bands' conductivity masses, averaged over each edge's carriers at 300 K", "program": "The DFT code and BoltzTraP2 26.3.1", "known_error": "In our tests against HSE06 with spin–orbit coupling, r²SCAN's mean masses were 8% off for the electrons of 12 semiconductors and 13% off for the holes of nine, which were mostly too light."}, "notes": ["A carrier's mass is the harmonic mean over directions.", "The distance to the next band is the least at one k-point, among the states within 0.1 eV of the edge.", "Spin–orbit coupling on its heavy atoms can change the masses markedly.", "Coordinates of k are in the reciprocal axes of the conventional cell.", "The remaining notes are on the crystal's structure and ground state.", "In a wide-gap oxide of Ti, V, Nb, Ta, Mo or W, the gap in r²SCAN is typically 0 to 15% below the measured edge of absorption, by our tests."], "structure": {"cell": {"a": 9.95, "b": 5.895, "c": 5.799, "beta": 122.85}, "sites": [["Ca", "4i", 0.2468, 0, 0.7098], ["La", "2a", 0, 0, 0], ["Ta", "2d", 0, 0.5, 0.5], ["O", "4i", 0.284, 0, 0.1438], ["O", "8j", 0.0795, 0.2648, 0.356]], "relaxed_in": "r²SCAN", "starting_structure": "a calculated one from the Open Quantum Materials Database"}, "values": {"electron_mass_mₑ": 0.89, "electron_masses_by_direction_mₑ": {"along b": 0.62, "at 5° from c": 0.78, "at 5° from the normal to the bc plane": 2.1}, "electron_density_of_states_mass_mₑ": 0.94, "effective_density_of_conduction_states_at_300_K_per_cm3": 2.3e+19, "conduction_bottom_at": "Γ", "distance_to_the_next_conduction_band_eV": 0.53, "hole_mass_mₑ": 2.8, "hole_masses_by_direction_mₑ": {"at 12° from the normal to the ab plane": 2.1, "along b": 2.1, "at 12° from a": 7.3}, "hole_density_of_states_mass_mₑ": 3.8, "effective_density_of_valence_states_at_300_K_per_cm3": 1.9e+20, "valence_top_at": "near k = (0.19, 0, −0.52)", "distance_to_the_next_valence_band_eV": 0.11}, "ground_state": {"method": "r²SCAN", "program": "dft", "energy_above_hull_meV_per_atom": 107, "magnetic_order": "none"}, "notes_on_the_results": {"notes": ["The remaining notes are on the crystal's structure and ground state.", "The crystal lies 107 meV per atom above another structure of this formula, one from the Materials Project in space group Pc."]}, "run_times": {"this_property": ["r²SCAN single point with band energies, 2 runs (10 atoms, 4×4×4 k-mesh): 5 s (bands at 1 k-point) and 13 s (bands at 100 k-points) on 4 vCPUs (Intel Xeon).", "r²SCAN single point with band energies, 4 runs (10 atoms, 4×4×4 k-mesh): from 6 s (bands at 298 k-points) to 16 s (bands at 320 k-points) on 16 vCPUs (Intel Xeon), summing to 44 s.", "BoltzTraP2, band interpolation and Boltzmann transport (10 atoms, 4 bands, 615 irreducible k-points): 9 s on 4 vCPUs (Intel Xeon).", "Together these used 14 vCPU-minutes."]}}